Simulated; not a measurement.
{"formula": "Mg2VO3", "space_group": "P-3m1", "property": "core-level binding energy in X-ray photoemission", "of": {"line": "O 1s"}, "method": {"name": "HSE06 without the valence electrons' spin–orbit coupling, with a core electron taken out of one atom in a supercell of 96 atoms, and the valence electrons relaxed (ΔSCF)", "program": "dft", "known_error": "In our tests without moments, this calculation in HSE06 missed 25 measured lines of B to Ti by 0.45 eV on average, mostly on the low side."}, "notes": ["The spins were started in the crystal's antiferromagnetic order, but without its U.", "Counted from the valence band's top, an energy tells as much of that top as of the atom's charge, and a spectrum that is counted from the Fermi level would lie higher.", "The sites of O are numbered as the structure lists them, and a value without a site is the mean over its atoms.", "The energies are the calculation's own, with no measured line to set their scale. In the supercell, the DFT code's search for a lower state of the electrons was off. Satellites, vibrations and surfaces are left out.", "The remaining notes are on the crystal's structure and ground state.", "In our tests on oxides, the gap in r²SCAN with a U missed measured ones by 0.5 eV on average, and was about as often too wide as too narrow.", "r²SCAN+U can choose the wrong magnetic order, or give one to a crystal that really has none."], "caution": "The crystal's structure or ground state is in some doubt; see the notes after the results.", "values": {"binding_energy_from_the_valence_band_top_eV": 530.0, "binding_energy_from_the_valence_band_top_by_site_eV": {"O1": 529.97, "O2": 530.02}, "counted_from": "the valence band's top"}, "structure": {"cell": {"a": 2.983, "c": 7.427}, "sites": [["Mg", "2d", "1/3", "2/3", 0.3367], ["V", "1a", 0, 0, 0], ["O", "1b", 0, 0, 0.5], ["O", "2d", "1/3", "2/3", 0.8229]], "relaxed_in": "r²SCAN+U (U = 1 eV on V)", "starting_structure": "a calculated one from the Open Quantum Materials Database"}, "ground_state": {"method": "r²SCAN+U", "program": "dft", "energy_above_hull_meV_per_atom": 0, "magnetic_order": "antiferromagnetic"}, "notes_on_the_results": {"notes": ["The same calculation in plain r²SCAN gives a mean of 531.73 eV. Part of that difference is the core's own, and alike in all of the element's crystals.", "The hole leaves the supercell charged. The DFT code adds 0.50 eV for its periodic images, with the electrons' permittivity of 3.8 to 4.4 that it gives in PBEsol+U.", "The remaining notes are on the crystal's structure and ground state.", "The lowest calculated mixture of competing phases rests on the fitted energy of V, with which that metal's compounds are usually off by 0.1 eV for each of its atoms, and seldom by over 0.3. Alloys and other metal-rich compounds of V are left out in r²SCAN+U, and one of them might lower the mixture.", "A non-collinear magnetic order, of which none was calculated, is likely to be lower.", "In its magnetic order, a distortion strains the crystal by up to 0.3% and shifts atoms by up to 0.05 Å, which is averaged out in the structure that is given."]}, "run_times": {"this_property": ["HSE06 single point (24 atoms, 32 k-points, spin-polarised): 50 s on 16 vCPUs (AMD EPYC).", "PBEsol+U DFPT permittivity and Born charges with their ground state (24 atoms, 80 k-points, further k-points of its own for the field's response, spin-polarised): 57 s on 16 vCPUs (AMD EPYC).", "pydefect, image-charge correction: 2 s on 4 vCPUs (AMD EPYC).", "HSE06 ΔSCF core-level binding energy from a ground state and a core-hole run, 2 runs (96 atoms, 8 k-points, spin-polarised): 43 to 56 min each on 32 vCPUs.", "r²SCAN+U single point (24 atoms, 32 k-points, spin-polarised): 18 s on 4 vCPUs (AMD EPYC).", "r²SCAN single point (24 atoms, 32 k-points, spin-polarised): 14 s on 4 vCPUs (AMD EPYC).", "r²SCAN ΔSCF core-level binding energy from a ground state and a core-hole run, 2 runs (96 atoms, 8 k-points, spin-polarised): 4.6 to 4.9 min each on 16 vCPUs (AMD EPYC).", "Together these used 56 vCPU-hours."]}}